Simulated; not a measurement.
{"formula": "Pd5Au4In", "space_group": "P4/mmm", "property": "orbital make-up of the electronic states", "method": {"name": "r²SCAN, with Löwdin's projections of the states", "program": "our DFT code", "known_error": "In our tests on 61 crystals, our DFT code and VASP agreed within 0.05 eV on a centre and 1 point on a share nine times in ten, but another choice of orbitals often changes a share by 10 to 60% of itself, and typically moves a centre by 0.1 eV, or by 0.3 for an early metal's d and 0.7 for a metal's p."}, "notes": ["Our DFT code projects the states on free atoms' orbitals, made orthogonal by Löwdin's method, and our own script averages over energy, so counts and shares are approximate.", "A shell's centre is the mean energy of the middle 80% of its filled states, over all its element's atoms, and its marks are the means around their 10% and 90% points. Its count includes its share of the bonds, so a formally empty shell has one too.", "Energies are from the Fermi level, and states are counted down to −12 eV, or −17 for In 5s and In 5p. A shell may have gaps between its marks, so its centre is a mean and needn't be a level. Weight in a distant band can pull a mark far out, and the centre too.", "Densities of states are of both spins, and are converged to about 5%, except beside narrow peaks and in dips. Those at the Fermi level are averaged over about 0.1 eV, so beside a steep edge they take in its tail.", "The rest of the states lies in shells that aren't named, such as most elements' outer s, or in no orbital, as between the atoms. Most metals' empty p shells aren't projected on, so their neighbours' counts and shares take in part of that weight.", "These states are calculated without spin–orbit coupling, which would split Au 5d and In 5p."], "structure": {"cell": {"a": 3.287, "c": 15.238}, "sites": [["Pd", "1a", 0, 0, 0], ["Pd", "2g", 0, 0, 0.1997], ["Pd", "2g", 0, 0, 0.402], ["Au", "2h", 0.5, 0.5, 0.0993], ["Au", "2h", 0.5, 0.5, 0.2976], ["In", "1d", 0.5, 0.5, 0.5]], "relaxed_in": "r²SCAN", "starting_structure": "a calculated one from the Alexandria database"}, "values": {"filled_shells": {"Pd 4d": {"electrons_per_atom": 9.4, "centre_eV": -2.35, "lower_mark_eV": -4.9, "upper_mark_eV": -0.8}, "Au 5d": {"electrons_per_atom": 9.7, "centre_eV": -3.8, "lower_mark_eV": -5.3, "upper_mark_eV": -1.4}, "In 5s": {"electrons_per_atom": 1.0, "centre_eV": -6.72, "lower_mark_eV": -8.8, "upper_mark_eV": -2.6}, "In 5p": {"electrons_per_atom": 2.1, "centre_eV": -3.97, "lower_mark_eV": -7.2, "upper_mark_eV": -0.7}}, "states_at_the_fermi_level_per_eV_per_atom": 0.29, "mean_states_per_eV_per_atom_in_ranges_from_the_fermi_level": {"−1.5 to 0 eV": 1.37, "−0.3 to 0 eV": 0.49, "0 to 0.3 eV": 0.25, "0 to 1.5 eV": 0.27}, "shares_at_the_fermi_level_percent": {"Pd 4d": 49, "Au 5d": 18, "In 5p": 9, "In 5s": 2, "the rest": 22}, "states_at_the_fermi_level_per_eV_per_atom_of_its_element": {"Pd 4d": 0.28, "Au 5d": 0.13, "In 5s": 0.052, "In 5p": 0.27}}, "ground_state": {"method": "r²SCAN", "program": "our DFT code", "energy_above_hull_meV_per_atom": 36, "magnetic_order": "none"}, "notes_on_the_results": {"notes": ["Within 1.5 eV of the Fermi level the density of states, per eV and atom and averaged over about 0.1 eV, is highest (2.60) at −1.30 eV. It stays above half of that from −2.33 to −0.63 eV, which reaches beyond those 1.5 eV. Within 1.5 eV of the Fermi level it is lowest (0.25) at +0.55 eV."]}, "run_times": {"this_property": ["Our DFT code, r²SCAN single point with density of states (10 atoms, 363 k-points, 2,000-point k-mesh for the density of states): 21 s on 16 vCPUs (AMD EPYC)."]}}